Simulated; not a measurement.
{"step": "CH3CH2OH* → CH3CH2O* + H*", "covered_by": "cod*, 2 in the cell, or 1.3 a nm²", "abbreviations": {"cod": "1,5-cyclooctadiene, C8H12"}, "face": "Ru(0001)", "about": "Part of a network of reactions for the thermal atomic layer deposition of Ru on itself. The slab was cut from the crystal at rev-vdW-DF2's lattice (a = 2.711, c = 4.276 Å), and is 6.4 Å thick, with its lowest 50% of atoms held. In rev-vdW-DF2's tests of this slab with Cl, CO and an adatom, a finer k-mesh than the energies' moved an energy of adsorption by up to 0.01 eV (0.5%), a wider cell (where the site was the same) by 0.01 eV (0.6%), and more held layers by 0.07 eV (3.3%), where the percentages are of those energies' mean size.", "method": "Plane-wave PAW DFT in our DFT code. rev-vdW-DF2 made the structures and vibrations, from starts that learned potentials proposed, and r²SCAN+rVV10, optB88-vdW and RPBE are single points on those structures. optB88-vdW is close kin to rev-vdW-DF2, so their agreement shows little. RPBE has no dispersion, so it binds large fragments too weakly, to the slab and to each other. A star marks what is adsorbed. Energies are electronic, with no zero-point energy unless they say so. PET-MAD ran with D3 dispersion. The slab is Ru100, with its lowest 50 atoms held, in a cell of 1.59 nm² by 25 Å, with a dipole correction. Its k-mesh is 2×2 shifted for structures and 3×3 shifted for energies, which are extrapolated from a Gaussian smearing of 0.2 eV. Each energy had a search for lower electronic states. rev-vdW-DF2's also tested for a magnet, and the other methods have spin only where it found one. In a bond or a structure the slab's atoms are marked (s) and the layer's (l), and z is from the slab's highest atom under the layer alone. Atoms count as bonded within 1.22 times the sum of their covalent radii plus 0.1 Å, and hollows of different stacking aren't told apart. Wavenumbers are with the slab held still, so by the reduced mass the stretch of a bond to one of its atoms is too low, by up to about half where that atom is much the lighter. The layer is held still too, so the stretch of a heavy atom's bond to one of its light atoms can be several times too low. The layer's copies are spectators, and whatever the equation names is added to them. Every structure has that same count, which stay whole on the slab but are arranged anew, and its energy is taken against the layer alone, as its own search arranged it, which needn't be the lowest way. What is added can squeeze the spectators into the rest of a small cell, which can cost more than on a wide face at this coverage. Only a metal atom that is added, bare or in a complex, may bond to spectators, and not if one of its ligands is their like. Any other bond to one counts as another species, and so as another step. Whether such a layer would form, or last at a process's temperature, isn't tested here. Each reactant and product is at its lowest found, in a cell of its own with the whole layer.", "the_layer_alone_in_rev-vdW-DF2": {"copies_by_their_bonds": {"C to 2 Ru (×4); H to 1 Ru (×4)": 1, "C to 1 Ru (×4); H to 1 Ru (×2)": 1}}, "search": "The learned potential PET-MAD began 18 scans and 40 guesses with the bonds half made, tried tops in 64 further arrangements of the spectators, and refined the lowest. DFT tried 3 of its lowest paths, and a lower one may exist. Moves between sites, of the spectators too, are taken to be faster than the step.", "known_errors": ["Against 15 barriers of small molecules on Ru, Rh, Ir and NiAl, derived from measurements (three are those of functionals that match molecular beams, one of them RPBE), the mean absolute error was 0.41 eV (46% of the mean size) in rev-vdW-DF2, 0.50 (55%) in r²SCAN+rVV10, 0.35 (39%) in optB88-vdW and 0.16 (18%) in RPBE. On average rev-vdW-DF2 put the 7 from the gas 0.56 eV (77%) too low, the 5 splittings on the surface 0.29 eV (31%) too low and the 3 recombinations 0.28 eV (22%) too high. In rev-vdW-DF2, 29 differences between them of over 0.2 eV (0.87 on average) were 58% off, and 86% had the right sign. So rev-vdW-DF2 missed our pass mark (0.2 eV and 25%, with differences under 50% off and 85% right in sign). RPBE met it. Trends between faces are barely tested. No measured case had a halogen, a precursor or a large ligand, or was on Mo or a silicide.", "That check is of clean faces. Among spectators only two values were checked, water's binding among O on Ru and CO's barrier to burning among O on Rh (with 0.44 of a layer, against the measured 0.5), and the mean absolute error was 0.18 eV (20% of the mean size) in rev-vdW-DF2, 0.33 (37%) in r²SCAN+rVV10, 0.18 (21%) in optB88-vdW and 0.27 (30%) in RPBE. These are too few for a pass.", "A lower arrangement may exist. A fragment that is no step's reactant has seldom had such a start.", "Of 161 random states and tops on covered faces, a search twice as long from another seed found one lower by over 0.1 eV for 29 (18%), by 1.12 eV at most, and only a higher one for 25. It found one for 1 of the 2 that had none.", "In 14 random cases with no spin in the narrower cells, VASP's r²SCAN+rVV10 gave the saddles' heights over their two ends within 0.008 eV of this program's on average (1.0% of their mean size), and 0.04 eV at worst."], "outcome": "The top is a saddle that was converged on DFT's forces, with a negative curvature along its mode. DFT relaxations from its two sides gave the structures before and after it. Those could stop at 0.05 eV/Å, so either may be a shelf and no true minimum.", "top_above_the_reactants_eV": {"covered": {"rev-vdW-DF2": 0.55, "r²SCAN+rVV10": 0.6, "optB88-vdW": 0.66, "RPBE": 0.71, "range": "0.16 eV, 25% of their mean size (0.11 eV without RPBE)"}, "clean": {"rev-vdW-DF2": 0.72, "r²SCAN+rVV10": 0.77, "optB88-vdW": 0.77, "RPBE": 0.85}}, "top_above_the_free_molecule_eV": {"covered": {"rev-vdW-DF2": -0.13, "r²SCAN+rVV10": -0.21, "optB88-vdW": -0.11, "RPBE": 0.89, "range": "1.10 eV, 328% of their mean size (0.10 eV without RPBE)", "signs": "differ, but only by RPBE's"}, "clean": {"rev-vdW-DF2": -0.12, "r²SCAN+rVV10": -0.25, "optB88-vdW": -0.11, "RPBE": 0.83}}, "top_above_the_products_eV": {"covered": {"rev-vdW-DF2": 1.27, "r²SCAN+rVV10": 1.43, "optB88-vdW": 1.32, "RPBE": 1.24, "range": "0.19 eV, 14% of their mean size (0.16 eV without RPBE)"}, "clean": {"rev-vdW-DF2": 1.47, "r²SCAN+rVV10": 1.6, "optB88-vdW": 1.47, "RPBE": 1.39}}, "reaction_energy_eV": {"covered": {"rev-vdW-DF2": -0.71, "r²SCAN+rVV10": -0.83, "optB88-vdW": -0.67, "RPBE": -0.52, "range": "0.31 eV, 45% of their mean size (0.16 eV without RPBE)", "signs": "agree"}, "clean": {"rev-vdW-DF2": -0.75, "r²SCAN+rVV10": -0.83, "optB88-vdW": -0.7, "RPBE": -0.54}}, "rise_of_the_top_from_the_clean_face_eV": {"rev-vdW-DF2": -0.01, "r²SCAN+rVV10": 0.03, "optB88-vdW": 0.0, "RPBE": 0.06, "range": "0.07 eV, of values near zero (0.04 eV without RPBE)", "signs": "too near zero to tell"}, "rates": {"about": "By transition-state theory, at kT/h over the highest in free energy of the top and the two sides, with no tunnelling, diffusion or count of equivalent paths. Where two fragments meet, a constant is per site, and is to be multiplied by both coverages. The adsorbate's atoms vibrate harmonically on a rigid slab, with imaginary modes and those under 50 cm⁻¹ raised to that, which understates the entropy of what is loosely bound. They leave out the layer's own vibrations and the entropy of its arrangements.", "°C": [200, 300, 400], "forward": {"rev-vdW-DF2_zero_point_change_to_the_top_eV": -0.23, "rev-vdW-DF2_prefactor_over_the_top_at_300_°C_per_s": "1.7e+12", "log10_rate_constant_per_s": {"rev-vdW-DF2": [8.7, 9.4, 9.8], "r²SCAN+rVV10": [8.2, 8.9, 9.5], "optB88-vdW": [7.6, 8.4, 9.1], "RPBE": [7.0, 8.0, 8.6], "range": [1.7, 1.4, 1.2], "range_without_RPBE": [1.1, 1.0, 0.7]}}, "backward": {"rev-vdW-DF2_zero_point_change_to_the_top_eV": -0.11, "rev-vdW-DF2_prefactor_over_the_top_at_300_°C_per_s": "9.3e+12", "log10_rate_constant_per_s": {"rev-vdW-DF2": [0.6, 2.8, 4.4], "r²SCAN+rVV10": [-1.1, 1.4, 3.2], "optB88-vdW": [0.0, 2.3, 4.0], "RPBE": [0.9, 3.1, 4.6], "range": [2.0, 1.7, 1.4], "range_without_RPBE": [1.7, 1.4, 1.2]}}, "from_the_gas": {"about": "Of an ideal gas that is trapped at every collision, and then either leaves or takes this step, on 15 sites a nm². It assumes a free way to where the path begins, which may be a ready hole in the layer, so the real chance may be orders of magnitude lower.", "collisions_per_site_and_s_at_10_Pa": [12000.0, 11000.0, 10000.0], "log10_chance_per_collision_if_the_way_in_is_free": {"rev-vdW-DF2": [-0.9, -1.3, -1.6], "r²SCAN+rVV10": [-0.3, -0.7, -1.0], "optB88-vdW": [-1.0, -1.5, -1.7], "RPBE": [-11.7, -10.3, -9.2], "range": [11.4, 9.6, 8.2], "range_without_RPBE": [0.7, 0.8, 0.7]}}}, "in_rev-vdW-DF2": {"apart": {"CH3CH2OH*": "no bond to the slab", "CH3CH2O*": "O to 3 Ru", "H*": "H to 3 Ru"}, "along_the_path": {"before": {"eV_against_the_top_on_the_structures_mesh": -0.54, "parting_O8–H9_Å": 0.99, "bonded": "no bond to the slab"}, "top": {"eV_against_the_top_on_the_structures_mesh": 0.0, "parting_O8–H9_Å": 1.43, "bonded": "O to 1 Ru; H to 2 Ru"}, "after": {"eV_against_the_top_on_the_structures_mesh": -0.85, "parting_O8–H9_Å": 2.59, "bonded": "O to 2 Ru; H to 3 Ru"}}, "at_the_top": {"bonds_to_the_slab_Å": {"O8–Ru(s)": [2.19], "H9–Ru(s)": [1.83, 2.01]}, "own_bonds_Å": {"C1–H2": 1.1, "C1–H3": 1.1, "C1–H4": 1.11, "C1–C5": 1.52, "C5–H6": 1.12, "C5–H7": 1.11, "C5–O8": 1.42}, "bader_charge_e": -0.42, "bader_charges_e": {"C1": 0.01, "H2": -0.01, "H3": -0.01, "H4": -0.01, "C5": 0.51, "H6": -0.02, "H7": -0.01, "O8": -0.99, "H9": 0.11}, "work_function_eV": {"the_layer_alone": 3.68, "with_it": 3.63}, "wavenumbers_cm-1": "913i 61 85 117 159 224 266 327 420 605 758 834 863 1033 1066 1107 1242 1323 1339 1398 1410 1428 2654 2848 2878 2957 2993", "to_the_nearest_spectators_Å": ["O8–H(l) 2.52", "O8–H(l) 2.64"], "structure_Å": "C1 0.00 0.00 2.92; H2 0.15 -0.90 3.54; H3 -0.57 0.74 3.51; H4 -0.62 -0.29 2.05; C5 1.33 0.56 2.47; H6 1.89 -0.22 1.88; H7 1.97 0.79 3.35; O8 1.20 1.75 1.71; H9 2.37 1.80 0.88; Ru(s) 0.87 1.65 -0.45; Ru(s) 3.60 1.62 -0.46; H(l) 2.02 4.11 1.39; H(l) -0.46 3.78 1.37"}}, "notes": ["CH3CH2OH* is bound differently on the clean face (O to 1 Ru), so the two faces' values are of unlike states.", "Some of the clean face's values are from a cell of another width.", "In RPBE the reactant lies above the free molecule at this structure, so barriers and rates from that state mean little there."], "doubts": ["The barrier to getting through the layer from the gas has no estimate here, and may be what limits this step."], "run_times": ["a search for a fragment's layers with the learned potential PET-MAD (260 atoms): 7,534 s on 16 vCPUs (AMD EPYC).", "anneals by molecular dynamics, and relaxations with a learned potential, and not DFT (140 atoms): 61 s on one shared H100.", "relaxations with a learned potential, and not DFT (140 atoms): 1 s on one shared H100.", "rev-vdW-DF2 relaxation of a slab in our DFT code, 4 runs (140 atoms): 224 to 499 s each on 16 vCPUs (AMD EPYC).", "rev-vdW-DF2 single point on a slab in our DFT code, with a search for lower electronic states, 3 runs (140 to 149 atoms): 154 to 1,451 s each on 16 vCPUs (AMD EPYC, Intel Xeon).", "a search for a fragment's poses with the learned potential PET-MAD (109 atoms): 677 s on 16 vCPUs (AMD EPYC).", "a search for a step's saddles with the learned potential PET-MAD, 2 runs (109 to 149 atoms): 717 to 1,375 s each on 16 vCPUs (AMD EPYC, Intel Xeon).", "a search for a fragment's poses among spectators with the learned potential PET-MAD (149 atoms): 828 s on 16 vCPUs (Intel Xeon).", "rev-vdW-DF2 search for a saddle and its ends in our DFT code, with the learned potential PET-MAD choosing the steps (149 atoms): 3,772 s on 16 vCPUs (Intel Xeon).", "r²SCAN+rVV10 single point on a slab in our DFT code, with a search for lower electronic states, 2 runs (140 to 149 atoms): 619 to 1,256 s each on 16 vCPUs (AMD EPYC, Intel Xeon).", "optB88-vdW single point on a slab in our DFT code, with a search for lower electronic states, 2 runs (140 to 149 atoms): 118 to 165 s each on 16 vCPUs (AMD EPYC).", "RPBE single point on a slab in our DFT code, with a search for lower electronic states, 2 runs (140 to 149 atoms): 104 to 106 s each on 16 vCPUs (AMD EPYC).", "rev-vdW-DF2 force constants of an adsorbate by finite differences in our DFT code, 2 runs (149 atoms): 1,151 to 1,524 s each on 16 vCPUs (Intel Xeon)."]}